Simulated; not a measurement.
{"formula": "Li5TiP3", "space_group": "C2/c", "property": "effective masses", "method": {"name": "r²SCAN without spin–orbit coupling or phonons, as the bare bands' conductivity masses, averaged over each edge's carriers at 300 K", "program": "The DFT code and BoltzTraP2 26.3.1", "known_error": "In our tests against HSE06 with spin–orbit coupling, r²SCAN's mean masses were 8% off for the electrons of 12 semiconductors and 13% off for the holes of nine, which were mostly too light."}, "notes": ["A carrier's mass is the harmonic mean over directions.", "The distance to the next band is the least at one k-point, among the states within 0.1 eV of the edge.", "Coordinates of k are in the reciprocal axes of the conventional cell."], "structure": {"cell": {"a": 13.05, "b": 5.875, "c": 8.223, "beta": 108.35}, "sites": [["Li", "4e", 0, 0.2716, 0.25], ["Li", "8f", 0.1703, 0.2411, 0.5733], ["Li", "8f", 0.1716, 0.2602, 0.0976], ["Ti", "4e", 0, 0.766, 0.25], ["P", "4a", 0, 0, 0], ["P", "8f", 0.154, 0.4656, 0.826]], "relaxed_in": "r²SCAN", "starting_structure": "a calculated one from the Materials Project"}, "values": {"electron_mass_mₑ": 0.74, "electron_masses_by_direction_mₑ": {"along c": 0.29, "along b": 2.2, "normal to the bc plane": 7.0}, "electron_density_of_states_mass_mₑ": 1.4, "effective_density_of_conduction_states_at_300_K_per_cm3": 4.1e+19, "conduction_bottom_at": "Γ", "distance_to_the_next_conduction_band_eV": 0.39, "hole_mass_mₑ": 1.1, "hole_masses_by_direction_mₑ": {"along b": 0.75, "at 2° from c": 0.93, "at 2° from the normal to the bc plane": 3.3}, "hole_density_of_states_mass_mₑ": 2.7, "effective_density_of_valence_states_at_300_K_per_cm3": 1.1e+20, "valence_top_at": "near k = (0, 0.58, 0)", "distance_to_the_next_valence_band_eV": 0.02}, "ground_state": {"method": "r²SCAN", "program": "dft", "energy_above_hull_meV_per_atom": 12, "magnetic_order": "none"}, "notes_on_the_results": {"notes": ["The remaining notes are on the crystal's structure and ground state.", "At its size, the gap in r²SCAN is typically 20 to 40% too narrow, by our tests, and can be under half the real one."]}, "run_times": {"this_property": ["r²SCAN single point with band energies, 6 runs (18 atoms, 72 k-points): from 9 s (bands at 58 k-points) to 27 s (bands at 320 k-points) on 16 vCPUs (Intel Xeon), summing to 99 s.", "r²SCAN single point with band energies (18 atoms, 72 k-points, bands at 1 k-point): 9 s on 4 vCPUs (Intel Xeon).", "BoltzTraP2, band interpolation and Boltzmann transport (18 atoms, 5 bands, 637 irreducible k-points): 27 s on 4 vCPUs (AMD EPYC).", "Together these used 29 vCPU-minutes."]}}